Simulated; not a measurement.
{"subject": "A step of wet etching: the Si–N bond of Si(NH₂)₂F–N(SiH₃)₂, attacked in water by H₃PO₄, with 3 further water molecules", "context": "The cluster is a free molecule that stands for one site of silicon nitride, with no lattice to hold it. The etchant is met in hot phosphoric acid. Clusters and etchants are crossed systematically, so this needn't be a workable etch, and one step's rate isn't a film's etch rate.", "cluster_smiles": "N[Si:1](N)(F)[N:2]([SiH3])[SiH3]", "etchant_smiles": "[OH:3]P(O)(O)=O", "numbered_atoms": "1 is the centre, 2 leaves it, and 3 or an atom like it attacks. Protons on N, O, S and halogens are free to move, so the names are of the starting forms.", "total_charge": 0, "method": {"search": "A learned potential (OrbMol-v2), with a correction for the solvent that we fitted to DFT, searched at random for the complexes, intermediates and saddles, with protons passing directly or by way of the other molecules. It kept only paths on which the named etchant breaks the named bond, though a water may bind the centre too, and which leave the cluster's other bonds whole. So an attack by another of the molecules, on another bond or on a capping group may be faster. Most of that search ran on a quicker network that we taught to copy the potential, which then refined the lowest. All structures are closed shells, so no path by way of radicals, or of the solid's own electrons and holes, was searched.", "structures_and_vibrations": "B3LYP-D4 in PySCF, in a C-PCM continuum of water with SMD's radii (but at least 2 Å for metals), then converged the lowest candidates, followed each saddle downhill to both its ends by relaxations in short steps, and gave the vibrations, by differences of its forces. Its basis is def2-SVP on H to F, and def2-TZVP on heavier atoms without the main groups' f functions, with diffuse functions on N, chalcogens and halogens. Every structure, vibration and energy here is from DFT or beyond. ", "energies": "Final energies are single points by PySCF, in the def2-TZVPD basis with density fitting, in SMD's continuum of water at 25 °C, with SMD18's radii for Br and I and at least 2 Å for each metal. Elements past Kr have def2's scalar-relativistic core potentials, and there is no other relativity, no spin–orbit coupling and no counterpoise correction. The second continuum is C-PCM, with 1.2 times the van der Waals radii (1.32 Å for H, and at least 2.4 Å for metals) and no surface tensions. The values in a vacuum are on the same structures. There most ions with two or more negative charges don't bind their last electrons, which only the basis holds in. CCSD(T) is a composite estimate of its basis limit in a vacuum, with ωB97M-V's solvation energy added: Hartree–Fock in quadruple zeta, MP2's correlation extrapolated from triple and quadruple zeta (both by PySCF), and Psi4's DLPNO-CCSD(T) less its local MP2 in triple zeta, with its normal cut-offs, but for a tight one on pairs and looser ones on triples. The bases are jun-cc-pV(n+d)Z for H, B to F and Al to Cl, cc-pwCVnZ for the d block, and aug-cc-pwCVnZ less its highest diffuse shell for the heavier p block, with core potentials from Cu on. The d block's outer cores and the heavier p block's d shells are correlated, and other cores are frozen. On 14 small reactions of ours, the local approximation was 0.014 eV (0.6% of their mean size) from canonical CCSD(T) on average, and at most 0.04 eV (3%), and bound every complex a little too weakly.", "charges_and_bond_orders": "Charges, Wiberg's bond orders (both in intrinsic atomic orbitals) and frontier levels are ωB97M-V's in SMD. Atoms are numbered by their lines in that point's own structure, and angles are in degrees.", "free_energies": "A free energy adds to each method's energy the zero-point and thermal terms of a rigid rotor and harmonic oscillator, with Grimme's free-rotor entropy for soft modes, at 1 mol/L. Each state is the lowest arrangement that was found for it, with no symmetry number or entropy of conformers, so values are for one bond. Changes of conformer and of hydrogen bonds, the moves of protons away from an intermediate's centre or within the reactants' and products' complexes, and a metal's uptake of water are all taken to be fast.", "barriers_and_rates": "The barrier is the largest rise in free energy along the path, from the separate reactants, their complex, or any intermediate that is reached before that rise's top. B3LYP-D4, with estimated thermal terms, judges which minima off the path are so reached. But where such a minimum seemed deep enough to raise the barrier, and its way in lay within about 30 kJ/mol of that top, ωB97M-V at 25 °C settles it for all methods. Every method's barrier is along the path that is lowest by ωB97M-V, which needn't be its own lowest. Rates are Eyring's, with no tunnelling or recrossing. The continuum is that of pure water at 25 °C at every temperature, which is a rough stand-in for a hot or concentrated bath, and its own entropy is counted in the energy. Bringing molecules together costs a gas's entropy here, so a barrier from the separate reactants probably grows too fast with temperature, by roughly 15 kJ/mol in 100 K, and these rates give no reliable activation energy."}, "known_errors": "These calculations missed their check against measurements, in every method. On 31 measured rates of molecules in water, ωB97M-V's barriers are 13 kJ/mol (17%) off on average, which is over a hundredfold in rate. It orders 49 of 53 clearly different pairs of molecules' rates rightly, but its differences are about as far off as the measured ones are large. Against 19 etch rates of Si, Ge and their compounds, each taken as one site's barrier, it's 27 kJ/mol (30%) off, and orders only 16 of 21 clear pairs rightly, so it doesn't predict selectivities. Its 22 activation energies are 30 kJ/mol (51%) too low on average. No molecule tested an oxidation, fluoride's attack on Si, or any bond of Si or Ge but Si–O, and nothing tested HfO₂, ZrO₂, a low-k film or any III–V compound but AlN. For Si–N bonds, ωB97M-V's barriers are 38 kJ/mol (40%) too low on average against six etch rates of silicon nitride, and they wrongly make it faster than silica in dilute HF. In our own tests, three new searches in place of the one, with an earlier and less thorough way of following them up, moved 102 barriers by 4 kJ/mol (6%) on average, 13 of them by over 10, and by at most 26. Converging and vibrating the structures again in a triple-zeta basis on every atom moved 21 smaller cases' barriers by 1.2 kJ/mol (1.4%) on average, and by at most 4. The forces leave out the grid's response. Adding it, on a finer grid, moved 34 structures' free energies by 0.3 kJ/mol on average (0.4% of a typical barrier), and by at most 3.", "separate_reactants": {"about": "The zero of every level is the cluster alone at 1 mol/L, and the etchant together with its waters at 1 mol/L, each in the continuum.", "cluster": {"centre": "Si2", "centre's_charge": 1.84, "centre's_neighbours": [{"atoms": "Si2–N5", "group": "N(Si)(Si), which leaves", "length_ang": 1.726, "bond_order": 0.73, "charge": -1.35, "hydrogen_bonds_accepted": 0}, {"atoms": "Si2–N1", "group": "NH₂", "length_ang": 1.691, "bond_order": 0.86, "charge": -1.05, "hydrogen_bonds_accepted": 0, "angle_from_the_leaving_atom": 110}, {"atoms": "Si2–N3", "group": "NH₂", "length_ang": 1.693, "bond_order": 0.84, "charge": -1.05, "hydrogen_bonds_accepted": 0, "angle_from_the_leaving_atom": 114}, {"atoms": "Si2–F4", "group": "F", "length_ang": 1.635, "bond_order": 0.59, "charge": -0.6, "hydrogen_bonds_accepted": 0, "angle_from_the_leaving_atom": 105}], "highest_filled_eV": -9.844, "lowest_empty_eV": 0.848}, "etchant_with_its_waters": {"molecules": "H₃PO₄ + 3 H₂O", "highest_filled_eV": -11.023, "imaginary_modes_counted_as_real_per_cm": ["14i"]}}, "mechanism": "associative: the centre takes a new group, and the bond breaks afterwards", "lowest_path_found": [{"point": "the reactants' complex", "molecules": "Si₃H₁₁N₃F⁺ + H₂PO₄⁻ + 3 H₂O", "free_energy_at_25_C_kJ_per_mol": {"ωB97M-V": 11.7, "PBE0-D3(BJ)": 4.0, "r²SCAN-D4": 5.6, "LC-ωPBE-D3(BJ)": 5.8, "ωB97M-V in C-PCM": 17.0}, "energy_without_thermal_terms_by_ωB97M-V_kJ_per_mol": -60.5, "centre": "Si2", "centre's_charge": 1.88, "centre's_neighbours": [{"atoms": "Si2–N5", "group": "N(Si)(Si), which leaves", "length_ang": 1.694, "bond_order": 0.82, "charge": -1.33, "hydrogen_bonds_accepted": 0}, {"atoms": "Si2–N1", "group": "NH₂", "length_ang": 1.671, "bond_order": 0.92, "charge": -1.04, "hydrogen_bonds_accepted": 0, "angle_from_the_leaving_atom": 114}, {"atoms": "Si2–N3", "group": "NH₃", "length_ang": 1.798, "bond_order": 0.6, "charge": -0.83, "hydrogen_bonds_accepted": 0, "angle_from_the_leaving_atom": 112}, {"atoms": "Si2–F4", "group": "F", "length_ang": 1.617, "bond_order": 0.62, "charge": -0.57, "hydrogen_bonds_accepted": 0, "angle_from_the_leaving_atom": 106}]}, {"point": "saddle 1", "what": "Between the two ends of its descents, Si2–O12 forms.", "unstable_mode_per_cm": "96i", "that_mode_mostly_changes": ["Si2–O12"], "free_energy_at_25_C_kJ_per_mol": {"ωB97M-V": 22.8, "PBE0-D3(BJ)": 21.5, "r²SCAN-D4": 19.9, "LC-ωPBE-D3(BJ)": 19.3, "ωB97M-V in C-PCM": 26.3}, "energy_without_thermal_terms_by_ωB97M-V_kJ_per_mol": -58.7, "centre": "Si2", "centre's_charge": 1.83, "centre's_neighbours": [{"atoms": "Si2–N5", "group": "N(Si)(Si), which leaves", "length_ang": 1.709, "bond_order": 0.77, "charge": -1.33, "hydrogen_bonds_accepted": 0}, {"atoms": "Si2–N1", "group": "NH₃", "length_ang": 1.824, "bond_order": 0.59, "charge": -0.79, "hydrogen_bonds_accepted": 0, "angle_from_the_leaving_atom": 112}, {"atoms": "Si2–N3", "group": "NH₂", "length_ang": 1.677, "bond_order": 0.9, "charge": -1.02, "hydrogen_bonds_accepted": 0, "angle_from_the_leaving_atom": 120}, {"atoms": "Si2–F4", "group": "F", "length_ang": 1.648, "bond_order": 0.57, "charge": -0.61, "hydrogen_bonds_accepted": 0, "angle_from_the_leaving_atom": 104}, {"atoms": "Si2–O12", "group": "O(P)", "length_ang": 2.416, "bond_order": 0.16, "charge": -1.03, "hydrogen_bonds_accepted": 1, "angle_from_the_leaving_atom": 87}]}, {"point": "intermediate 1", "what": "an adduct", "molecules": "Si₃H₁₃PN₃O₄F + 3 H₂O", "free_energy_at_25_C_kJ_per_mol": {"ωB97M-V": -12.9, "PBE0-D3(BJ)": -18.2, "r²SCAN-D4": -19.2, "LC-ωPBE-D3(BJ)": -17.6, "ωB97M-V in C-PCM": -8.6}, "energy_without_thermal_terms_by_ωB97M-V_kJ_per_mol": -103.2, "centre": "Si2", "centre's_charge": 1.81, "centre's_neighbours": [{"atoms": "Si2–N5", "group": "N(Si)(Si), which leaves", "length_ang": 1.74, "bond_order": 0.75, "charge": -1.32, "hydrogen_bonds_accepted": 0}, {"atoms": "Si2–N1", "group": "NH₃", "length_ang": 1.877, "bond_order": 0.52, "charge": -0.77, "hydrogen_bonds_accepted": 0, "angle_from_the_leaving_atom": 113}, {"atoms": "Si2–N3", "group": "NH₂", "length_ang": 1.731, "bond_order": 0.8, "charge": -0.99, "hydrogen_bonds_accepted": 1, "angle_from_the_leaving_atom": 127}, {"atoms": "Si2–F4", "group": "F", "length_ang": 1.722, "bond_order": 0.47, "charge": -0.64, "hydrogen_bonds_accepted": 0, "angle_from_the_leaving_atom": 93}, {"atoms": "Si2–O12", "group": "O(P)", "length_ang": 1.791, "bond_order": 0.49, "charge": -0.98, "hydrogen_bonds_accepted": 0, "angle_from_the_leaving_atom": 92}]}, {"point": "saddle 2", "what": "Between the two ends of its descents, H32 moves from O13 to N1 and H34 moves from O8 to O13.", "unstable_mode_per_cm": "216i", "that_mode_mostly_changes": ["N1–H32", "O8–H34", "O13–H34"], "free_energy_at_25_C_kJ_per_mol": {"ωB97M-V": 2.5, "PBE0-D3(BJ)": -8.1, "r²SCAN-D4": -12.2, "LC-ωPBE-D3(BJ)": -7.0, "ωB97M-V in C-PCM": 18.1}, "energy_without_thermal_terms_by_ωB97M-V_kJ_per_mol": -80.6, "centre": "Si2", "centre's_charge": 1.82, "centre's_neighbours": [{"atoms": "Si2–N5", "group": "N(Si)(Si), which leaves", "length_ang": 1.736, "bond_order": 0.77, "charge": -1.31, "hydrogen_bonds_accepted": 0}, {"atoms": "Si2–N1", "group": "NH₂", "length_ang": 1.764, "bond_order": 0.72, "charge": -0.95, "hydrogen_bonds_accepted": 1, "angle_from_the_leaving_atom": 127}, {"atoms": "Si2–N3", "group": "NH₃", "length_ang": 1.878, "bond_order": 0.53, "charge": -0.77, "hydrogen_bonds_accepted": 0, "angle_from_the_leaving_atom": 116}, {"atoms": "Si2–F4", "group": "F", "length_ang": 1.724, "bond_order": 0.47, "charge": -0.63, "hydrogen_bonds_accepted": 0, "angle_from_the_leaving_atom": 92}, {"atoms": "Si2–O12", "group": "O(P)", "length_ang": 1.759, "bond_order": 0.52, "charge": -0.99, "hydrogen_bonds_accepted": 0, "angle_from_the_leaving_atom": 92}], "other_changing_bonds": [{"atoms": "N1–H32", "length_ang": 1.532, "bond_order": 0.25}, {"atoms": "O8–H34", "length_ang": 1.356, "bond_order": 0.29}, {"atoms": "O13–H32", "length_ang": 1.075, "bond_order": 0.59}, {"atoms": "O13–H34", "length_ang": 1.097, "bond_order": 0.54}]}, {"point": "intermediate 2", "what": "an adduct", "molecules": "Si₃H₁₃PN₃O₄F + 3 H₂O", "free_energy_at_25_C_kJ_per_mol": {"ωB97M-V": -39.3, "PBE0-D3(BJ)": -44.9, "r²SCAN-D4": -46.9, "LC-ωPBE-D3(BJ)": -47.3, "ωB97M-V in C-PCM": -30.8}, "energy_without_thermal_terms_by_ωB97M-V_kJ_per_mol": -126.2, "centre": "Si2", "centre's_charge": 1.85, "centre's_neighbours": [{"atoms": "Si2–N5", "group": "N(Si)(Si), which leaves", "length_ang": 1.729, "bond_order": 0.72, "charge": -1.34, "hydrogen_bonds_accepted": 0}, {"atoms": "Si2–N1", "group": "NH₃", "length_ang": 1.934, "bond_order": 0.48, "charge": -0.76, "hydrogen_bonds_accepted": 0, "angle_from_the_leaving_atom": 96}, {"atoms": "Si2–N3", "group": "NH₃", "length_ang": 1.933, "bond_order": 0.47, "charge": -0.76, "hydrogen_bonds_accepted": 0, "angle_from_the_leaving_atom": 96}, {"atoms": "Si2–F4", "group": "F", "length_ang": 1.641, "bond_order": 0.6, "charge": -0.58, "hydrogen_bonds_accepted": 0, "angle_from_the_leaving_atom": 116}, {"atoms": "Si2–O12", "group": "O(P)", "length_ang": 1.648, "bond_order": 0.69, "charge": -0.98, "hydrogen_bonds_accepted": 0, "angle_from_the_leaving_atom": 113}]}, {"point": "saddle 3", "what": "Between the two ends of its descents, Si2–O15 forms.", "unstable_mode_per_cm": "64i", "that_mode_mostly_changes": ["Si2–O15"], "free_energy_at_25_C_kJ_per_mol": {"ωB97M-V": -34.7, "PBE0-D3(BJ)": -35.9, "r²SCAN-D4": -40.8, "LC-ωPBE-D3(BJ)": -41.6, "ωB97M-V in C-PCM": -26.4}, "energy_without_thermal_terms_by_ωB97M-V_kJ_per_mol": -125.3, "centre": "Si2", "centre's_charge": 1.85, "centre's_neighbours": [{"atoms": "Si2–N5", "group": "N(Si)(Si), which leaves", "length_ang": 1.727, "bond_order": 0.73, "charge": -1.34, "hydrogen_bonds_accepted": 0}, {"atoms": "Si2–N1", "group": "NH₃", "length_ang": 1.919, "bond_order": 0.49, "charge": -0.76, "hydrogen_bonds_accepted": 0, "angle_from_the_leaving_atom": 101}, {"atoms": "Si2–N3", "group": "NH₃", "length_ang": 1.916, "bond_order": 0.5, "charge": -0.76, "hydrogen_bonds_accepted": 0, "angle_from_the_leaving_atom": 101}, {"atoms": "Si2–F4", "group": "F", "length_ang": 1.655, "bond_order": 0.57, "charge": -0.59, "hydrogen_bonds_accepted": 0, "angle_from_the_leaving_atom": 106}, {"atoms": "Si2–O8", "group": "O(P)", "length_ang": 1.664, "bond_order": 0.66, "charge": -0.98, "hydrogen_bonds_accepted": 0, "angle_from_the_leaving_atom": 107}, {"atoms": "Si2–O15", "group": "OH₂", "length_ang": 3.141, "bond_order": 0.04, "charge": -0.81, "hydrogen_bonds_accepted": 0, "angle_from_the_leaving_atom": 169}]}, {"point": "intermediate 3", "what": "an adduct", "molecules": "Si₃H₁₅PN₃O₅F + 2 H₂O", "free_energy_at_25_C_kJ_per_mol": {"ωB97M-V": -57.0, "PBE0-D3(BJ)": -58.5, "r²SCAN-D4": -63.6, "LC-ωPBE-D3(BJ)": -67.4, "ωB97M-V in C-PCM": -43.0}, "energy_without_thermal_terms_by_ωB97M-V_kJ_per_mol": -157.7, "centre": "Si2", "centre's_charge": 1.8, "centre's_neighbours": [{"atoms": "Si2–N5", "group": "N(Si)(Si), which leaves", "length_ang": 1.791, "bond_order": 0.65, "charge": -1.33, "hydrogen_bonds_accepted": 0}, {"atoms": "Si2–N1", "group": "NH₃", "length_ang": 1.935, "bond_order": 0.48, "charge": -0.74, "hydrogen_bonds_accepted": 0, "angle_from_the_leaving_atom": 94}, {"atoms": "Si2–N3", "group": "NH₃", "length_ang": 1.937, "bond_order": 0.47, "charge": -0.75, "hydrogen_bonds_accepted": 0, "angle_from_the_leaving_atom": 93}, {"atoms": "Si2–F4", "group": "F", "length_ang": 1.69, "bond_order": 0.51, "charge": -0.62, "hydrogen_bonds_accepted": 0, "angle_from_the_leaving_atom": 95}, {"atoms": "Si2–O8", "group": "O(P)", "length_ang": 1.722, "bond_order": 0.56, "charge": -0.99, "hydrogen_bonds_accepted": 0, "angle_from_the_leaving_atom": 94}, {"atoms": "Si2–O15", "group": "OH₂", "length_ang": 1.924, "bond_order": 0.4, "charge": -0.69, "hydrogen_bonds_accepted": 0, "angle_from_the_leaving_atom": 178}]}, {"point": "saddle 4", "what": "Between the two ends of its descents, H28 moves from O15 to O11.", "unstable_mode_per_cm": "723i", "that_mode_mostly_changes": ["O11–H28", "O15–H28"], "free_energy_at_25_C_kJ_per_mol": {"ωB97M-V": -68.3, "PBE0-D3(BJ)": -72.1, "r²SCAN-D4": -77.2, "LC-ωPBE-D3(BJ)": -79.8, "ωB97M-V in C-PCM": -64.7}, "energy_without_thermal_terms_by_ωB97M-V_kJ_per_mol": -155.8, "note": "By ωB97M-V, with the thermal terms, it lies under a neighbouring minimum, and so is no barrier from that side.", "centre": "Si2", "centre's_charge": 1.79, "centre's_neighbours": [{"atoms": "Si2–N5", "group": "N(Si)(Si), which leaves", "length_ang": 1.809, "bond_order": 0.63, "charge": -1.32, "hydrogen_bonds_accepted": 0}, {"atoms": "Si2–N1", "group": "NH₃", "length_ang": 1.94, "bond_order": 0.47, "charge": -0.75, "hydrogen_bonds_accepted": 0, "angle_from_the_leaving_atom": 93}, {"atoms": "Si2–N3", "group": "NH₃", "length_ang": 1.94, "bond_order": 0.47, "charge": -0.75, "hydrogen_bonds_accepted": 0, "angle_from_the_leaving_atom": 92}, {"atoms": "Si2–F4", "group": "F", "length_ang": 1.7, "bond_order": 0.49, "charge": -0.62, "hydrogen_bonds_accepted": 0, "angle_from_the_leaving_atom": 93}, {"atoms": "Si2–O8", "group": "O(P)", "length_ang": 1.757, "bond_order": 0.53, "charge": -0.98, "hydrogen_bonds_accepted": 0, "angle_from_the_leaving_atom": 91}, {"atoms": "Si2–O15", "group": "OH₂", "length_ang": 1.836, "bond_order": 0.47, "charge": -0.77, "hydrogen_bonds_accepted": 0, "angle_from_the_leaving_atom": 178}], "other_changing_bonds": [{"atoms": "O11–H28", "length_ang": 1.22, "bond_order": 0.4}, {"atoms": "O15–H28", "length_ang": 1.192, "bond_order": 0.43}]}, {"point": "intermediate 4", "what": "an adduct", "molecules": "Si₃H₁₅PN₃O₅F + 2 H₂O", "free_energy_at_25_C_kJ_per_mol": {"ωB97M-V": -71.0, "PBE0-D3(BJ)": -71.0, "r²SCAN-D4": -74.4, "LC-ωPBE-D3(BJ)": -79.6, "ωB97M-V in C-PCM": -70.8}, "energy_without_thermal_terms_by_ωB97M-V_kJ_per_mol": -165.4, "centre": "Si2", "centre's_charge": 1.79, "centre's_neighbours": [{"atoms": "Si2–N5", "group": "N(Si)(Si), which leaves", "length_ang": 1.824, "bond_order": 0.61, "charge": -1.32, "hydrogen_bonds_accepted": 0}, {"atoms": "Si2–N1", "group": "NH₃", "length_ang": 1.955, "bond_order": 0.46, "charge": -0.75, "hydrogen_bonds_accepted": 0, "angle_from_the_leaving_atom": 91}, {"atoms": "Si2–N3", "group": "NH₃", "length_ang": 1.942, "bond_order": 0.46, "charge": -0.75, "hydrogen_bonds_accepted": 0, "angle_from_the_leaving_atom": 91}, {"atoms": "Si2–F4", "group": "F", "length_ang": 1.708, "bond_order": 0.49, "charge": -0.63, "hydrogen_bonds_accepted": 0, "angle_from_the_leaving_atom": 92}, {"atoms": "Si2–O8", "group": "O(P)", "length_ang": 1.781, "bond_order": 0.49, "charge": -0.97, "hydrogen_bonds_accepted": 0, "angle_from_the_leaving_atom": 89}, {"atoms": "Si2–O15", "group": "OH", "length_ang": 1.768, "bond_order": 0.56, "charge": -0.87, "hydrogen_bonds_accepted": 1, "angle_from_the_leaving_atom": 178}]}, {"point": "saddle 5", "what": "Between the two ends of its descents, H26 moves from O14 to N5 and H31 moves from O10 to O14.", "unstable_mode_per_cm": "530i", "that_mode_mostly_changes": ["N5–H26", "O14–H26"], "free_energy_at_25_C_kJ_per_mol": {"ωB97M-V": -24.6, "PBE0-D3(BJ)": -30.0, "r²SCAN-D4": -40.9, "LC-ωPBE-D3(BJ)": -37.8, "ωB97M-V in C-PCM": -15.1}, "energy_without_thermal_terms_by_ωB97M-V_kJ_per_mol": -118.5, "centre": "Si2", "centre's_charge": 1.78, "centre's_neighbours": [{"atoms": "Si2–N5", "group": "N(Si)(Si), which leaves", "length_ang": 1.892, "bond_order": 0.55, "charge": -1.24, "hydrogen_bonds_accepted": 1}, {"atoms": "Si2–N1", "group": "NH₃", "length_ang": 1.991, "bond_order": 0.45, "charge": -0.75, "hydrogen_bonds_accepted": 0, "angle_from_the_leaving_atom": 92}, {"atoms": "Si2–N3", "group": "NH₃", "length_ang": 1.975, "bond_order": 0.45, "charge": -0.75, "hydrogen_bonds_accepted": 0, "angle_from_the_leaving_atom": 175}, {"atoms": "Si2–F4", "group": "F", "length_ang": 1.701, "bond_order": 0.5, "charge": -0.63, "hydrogen_bonds_accepted": 0, "angle_from_the_leaving_atom": 92}, {"atoms": "Si2–O8", "group": "O(P)", "length_ang": 1.72, "bond_order": 0.55, "charge": -1.0, "hydrogen_bonds_accepted": 0, "angle_from_the_leaving_atom": 90}, {"atoms": "Si2–O15", "group": "OH", "length_ang": 1.733, "bond_order": 0.58, "charge": -0.87, "hydrogen_bonds_accepted": 1, "angle_from_the_leaving_atom": 95}], "other_changing_bonds": [{"atoms": "N5–H26", "length_ang": 1.471, "bond_order": 0.29}, {"atoms": "O10–H31", "length_ang": 1.42, "bond_order": 0.26}, {"atoms": "O14–H26", "length_ang": 1.118, "bond_order": 0.54}, {"atoms": "O14–H31", "length_ang": 1.073, "bond_order": 0.57}]}, {"point": "intermediate 5", "what": "an adduct", "molecules": "Si₃H₁₅PN₃O₅F + 2 H₂O", "free_energy_at_25_C_kJ_per_mol": {"ωB97M-V": -61.6, "PBE0-D3(BJ)": -59.0, "r²SCAN-D4": -65.2, "LC-ωPBE-D3(BJ)": -70.7, "ωB97M-V in C-PCM": -54.6}, "energy_without_thermal_terms_by_ωB97M-V_kJ_per_mol": -164.5, "centre": "Si2", "centre's_charge": 1.8, "centre's_neighbours": [{"atoms": "Si2–N5", "group": "NH(Si)(Si), which leaves", "length_ang": 1.986, "bond_order": 0.44, "charge": -1.08, "hydrogen_bonds_accepted": 0}, {"atoms": "Si2–N1", "group": "NH₃", "length_ang": 1.963, "bond_order": 0.47, "charge": -0.76, "hydrogen_bonds_accepted": 0, "angle_from_the_leaving_atom": 88}, {"atoms": "Si2–N3", "group": "NH₃", "length_ang": 1.926, "bond_order": 0.49, "charge": -0.77, "hydrogen_bonds_accepted": 0, "angle_from_the_leaving_atom": 176}, {"atoms": "Si2–F4", "group": "F", "length_ang": 1.697, "bond_order": 0.5, "charge": -0.62, "hydrogen_bonds_accepted": 0, "angle_from_the_leaving_atom": 89}, {"atoms": "Si2–O8", "group": "O(P)", "length_ang": 1.708, "bond_order": 0.57, "charge": -1.0, "hydrogen_bonds_accepted": 0, "angle_from_the_leaving_atom": 88}, {"atoms": "Si2–O15", "group": "OH", "length_ang": 1.725, "bond_order": 0.59, "charge": -0.87, "hydrogen_bonds_accepted": 1, "angle_from_the_leaving_atom": 91}]}, {"point": "saddle 6", "what": "Between the two ends of its descents, Si2–N5 breaks.", "unstable_mode_per_cm": "54i", "that_mode_mostly_changes": ["Si2–N5"], "free_energy_at_25_C_kJ_per_mol": {"ωB97M-V": -47.3, "PBE0-D3(BJ)": -44.6, "r²SCAN-D4": -51.2, "LC-ωPBE-D3(BJ)": -51.6, "ωB97M-V in C-PCM": -34.3}, "energy_without_thermal_terms_by_ωB97M-V_kJ_per_mol": -139.1, "centre": "Si2", "centre's_charge": 1.87, "centre's_neighbours": [{"atoms": "Si2–N5", "group": "NH(Si)(Si), which leaves", "length_ang": 2.738, "bond_order": 0.12, "charge": -1.16, "hydrogen_bonds_accepted": 0}, {"atoms": "Si2–N1", "group": "NH₃", "length_ang": 1.909, "bond_order": 0.5, "charge": -0.75, "hydrogen_bonds_accepted": 0, "angle_from_the_leaving_atom": 84}, {"atoms": "Si2–N3", "group": "NH₃", "length_ang": 1.911, "bond_order": 0.51, "charge": -0.77, "hydrogen_bonds_accepted": 0, "angle_from_the_leaving_atom": 78}, {"atoms": "Si2–F4", "group": "F", "length_ang": 1.66, "bond_order": 0.56, "charge": -0.6, "hydrogen_bonds_accepted": 0, "angle_from_the_leaving_atom": 79}, {"atoms": "Si2–O8", "group": "O(P)", "length_ang": 1.694, "bond_order": 0.6, "charge": -0.99, "hydrogen_bonds_accepted": 0, "angle_from_the_leaving_atom": 76}, {"atoms": "Si2–O15", "group": "OH", "length_ang": 1.654, "bond_order": 0.73, "charge": -0.95, "hydrogen_bonds_accepted": 0, "angle_from_the_leaving_atom": 178}]}, {"point": "the products' complex", "molecules": "SiH₈PN₂O₅F + Si₂H₇N + 2 H₂O", "free_energy_at_25_C_kJ_per_mol": {"ωB97M-V": -78.0, "PBE0-D3(BJ)": -81.2, "r²SCAN-D4": -89.6, "LC-ωPBE-D3(BJ)": -81.3, "ωB97M-V in C-PCM": -73.2}, "energy_without_thermal_terms_by_ωB97M-V_kJ_per_mol": -168.1, "centre": "Si2", "centre's_charge": 1.91, "centre's_neighbours": [{"atoms": "Si2–N5", "group": "NH(Si)(Si), which leaves", "length_ang": 4.372, "bond_order": 0, "charge": -1.17, "hydrogen_bonds_accepted": 1}, {"atoms": "Si2–N1", "group": "NH₃", "length_ang": 1.922, "bond_order": 0.49, "charge": -0.77, "hydrogen_bonds_accepted": 0}, {"atoms": "Si2–N3", "group": "NH₃", "length_ang": 1.908, "bond_order": 0.48, "charge": -0.77, "hydrogen_bonds_accepted": 0}, {"atoms": "Si2–F4", "group": "F", "length_ang": 1.632, "bond_order": 0.59, "charge": -0.6, "hydrogen_bonds_accepted": 0}, {"atoms": "Si2–O8", "group": "O(P)", "length_ang": 1.647, "bond_order": 0.67, "charge": -1.0, "hydrogen_bonds_accepted": 0}, {"atoms": "Si2–O13", "group": "OH", "length_ang": 1.648, "bond_order": 0.75, "charge": -0.89, "hydrogen_bonds_accepted": 0}]}], "net_reaction": {"about": "That bond's reaction with the neutral reagent, between separate molecules in the continuum with no explicit water, each at 1 mol/L but for water, which is pure. The form of N[Si](N)(F)OP(=O)(O)O that is used has NH₃(Si) and O(P) in place of the named form's NH₂(Si) and OH(P), since none was found that is clearly lower by ωB97M-V. Against eight measured equilibria, ωB97M-V's net reactions are 28 kJ/mol (109%) too favourable for the four in which HF replaces a borate's OH, and 6 (47%) off on average for the rest.", "smiles": "N[Si](N)(F)N([SiH3])[SiH3] + O=P(O)(O)O >> N[Si](N)(F)OP(=O)(O)O + [SiH3]N[SiH3]", "free_energy_at_25_C_kJ_per_mol": {"ωB97M-V": -40.6, "PBE0-D3(BJ)": -42.3, "r²SCAN-D4": -48.0, "LC-ωPBE-D3(BJ)": -39.8, "CCSD(T)": -43.1, "ωB97M-V in C-PCM": -34.2}, "energy_without_thermal_terms_by_ωB97M-V_kJ_per_mol": -48.0}, "other_saddles_or_held_points": {"about": "These are the structures' own B3LYP-D4 energies, with no thermal terms, above the reactants' complex. None is on the paths above.", "list": [{"between": ["intermediate 5", "intermediate 3"], "is_a_saddle": true, "energy_kJ_per_mol": -16.3, "changing_bonds_ang": ["N–H 1.45", "O–H 1.12", "O–H 1.06", "O–H 1.45"]}, {"between": ["the products' complex", "an adduct"], "is_a_saddle": true, "energy_kJ_per_mol": -8.0, "changing_bonds_ang": ["Si–N 2.58"]}, {"between": ["intermediate 1", "an adduct"], "is_a_saddle": true, "energy_kJ_per_mol": 2.8, "changing_bonds_ang": ["N–H 1.35", "O–H 1.19"]}, {"between": ["intermediate 1", "an adduct"], "is_a_saddle": true, "energy_kJ_per_mol": 17.5, "changing_bonds_ang": ["O–H 1.19", "O–H 1.23"]}, {"between": ["the reactants' complex", "an adduct"], "is_a_saddle": true, "energy_kJ_per_mol": 22.8, "changing_bonds_ang": ["Si–O 2.43"]}]}, "starts_in_the_search": 9980, "series": ["Si–N(SiH₃)₂, with NH₂ or F on the centre, in which what changes is the number of F groups on the centre", "Si(NH₂)₂F–N(SiH₃)₂ with each etchant"], "structures_ang": {"the separate cluster": ["N -1.339 1.796 0.476", "Si -0.889 0.515 -0.531", "N -0.374 1.101 -2.033", "F -2.151 -0.463 -0.886", "N 0.255 -0.498 0.272", "Si 1.893 -0.564 -0.332", "Si -0.179 -1.486 1.644", "H -2.050 2.472 0.205", "H -1.213 1.762 1.484", "H -0.314 0.521 -2.866", "H 0.158 1.963 -2.122", "H 2.510 0.783 -0.389", "H 2.661 -1.410 0.616", "H 1.971 -1.177 -1.681", "H 0.676 -1.174 2.817", "H -0.023 -2.931 1.339", "H -1.594 -1.210 1.988"], "the reactants' complex": ["N -2.271 -0.262 3.033", "Si -1.421 0.833 2.099", "N -2.360 1.042 0.580", "F -1.388 2.357 2.640", "N 0.190 0.402 1.805", "Si 1.474 1.605 1.942", "Si 0.629 -1.280 1.515", "O -0.734 1.990 -1.368", "P 0.146 0.940 -1.984", "O 0.303 1.207 -3.570", "O 1.602 1.137 -1.384", "O -0.301 -0.495 -1.883", "O -2.668 -1.308 -0.903", "O 3.351 -0.723 -2.032", "O 1.365 -2.546 -2.366", "H -3.287 -0.333 3.011", "H -1.875 -0.680 3.873", "H -2.621 0.122 0.139", "H -3.225 1.583 0.701", "H 2.733 0.959 1.513", "H 1.617 2.032 3.356", "H 1.177 2.796 1.119", "H 1.039 -1.931 2.785", "H -0.541 -1.997 0.968", "H 1.762 -1.333 0.571", "H -1.772 1.523 -0.166", "H 0.567 2.116 -3.790", "H 2.282 0.442 -1.651", "H -1.791 -1.073 -1.308", "H -2.495 -2.102 -0.376", "H 2.730 -1.481 -2.192", "H 3.778 -0.554 -2.885", "H 0.702 -1.831 -2.175", "H 1.304 -3.158 -1.617"], "saddle 1": ["N -0.117 1.683 -0.904", "Si -1.344 0.335 -0.983", "N -2.351 0.003 0.316", "F -2.393 1.192 -1.922", "N -0.823 -0.940 -1.994", "Si -1.385 -2.564 -1.658", "Si 0.071 -0.683 -3.473", "O 2.257 0.178 -0.715", "P 1.670 -0.800 0.257", "O 2.558 -0.989 1.558", "O 1.786 -2.252 -0.412", "O 0.233 -0.498 0.648", "O 2.476 0.959 3.315", "O -0.631 3.159 1.438", "O -0.200 0.900 2.910", "H -0.206 2.323 -1.702", "H -0.253 2.264 -0.038", "H -3.321 0.307 0.315", "H -2.058 -0.451 1.172", "H -1.096 -2.988 -0.272", "H -0.679 -3.454 -2.613", "H -2.845 -2.688 -1.892", "H -0.734 -1.100 -4.649", "H 1.331 -1.461 -3.482", "H 0.374 0.762 -3.587", "H -0.516 2.421 2.084", "H 1.489 1.006 3.366", "H -0.854 0.475 3.485", "H -0.094 0.308 2.117", "H 2.769 0.662 4.190", "H 0.863 1.320 -0.889", "H 0.049 3.809 1.670", "H 1.415 -2.971 0.126", "H 2.559 -0.226 2.220"], "intermediate 1": ["N 0.052 1.571 -1.248", "Si -0.739 -0.078 -0.827", "N -1.291 -0.396 0.782", "F -2.242 0.679 -1.192", "N -0.851 -1.142 -2.201", "Si 0.238 -2.498 -2.348", "Si -2.088 -0.854 -3.399", "O 3.101 -1.802 0.042", "P 2.064 -0.879 0.560", "O 2.711 0.516 0.919", "O 1.410 -1.444 1.882", "O 0.922 -0.636 -0.454", "O 1.027 0.131 3.900", "O 1.151 2.600 1.198", "O -0.859 1.618 2.646", "H -0.594 2.215 -1.714", "H 0.423 2.060 -0.408", "H -2.297 -0.508 0.893", "H -0.792 -1.101 1.322", "H 0.339 -3.273 -1.089", "H 1.598 -2.121 -2.803", "H -0.330 -3.410 -3.374", "H -3.460 -1.163 -2.925", "H -1.809 -1.746 -4.553", "H -2.058 0.538 -3.909", "H 0.406 2.421 1.829", "H 0.276 0.707 3.612", "H -1.101 0.944 1.945", "H -1.684 2.037 2.935", "H 0.696 -0.368 4.663", "H 0.859 1.438 -1.868", "H 1.546 3.448 1.447", "H 1.272 -0.810 2.667", "H 2.103 1.307 1.068"], "saddle 2": ["N -0.766 1.815 1.494", "Si 0.342 1.189 0.273", "N -0.441 0.542 -1.307", "F 0.324 2.729 -0.502", "N 2.076 1.159 0.337", "Si 2.889 -0.292 0.884", "Si 2.969 2.586 -0.140", "O -2.092 -1.361 0.664", "P -0.716 -1.629 1.303", "O -0.078 -2.887 0.561", "O -0.725 -1.900 2.768", "O 0.236 -0.435 0.938", "O -3.122 0.822 1.069", "O -2.631 -2.105 -1.904", "O 0.062 -2.256 -2.027", "H -0.783 2.832 1.584", "H -0.643 1.406 2.423", "H -0.056 -0.373 -1.606", "H -1.450 0.381 -1.190", "H 4.348 -0.026 0.779", "H 2.620 -0.630 2.302", "H 2.613 -1.471 0.030", "H 4.403 2.339 0.149", "H 2.570 3.789 0.629", "H 2.860 2.881 -1.590", "H -0.340 1.198 -2.088", "H -3.154 -2.921 -1.899", "H 0.514 -2.765 -2.716", "H -3.529 1.157 0.251", "H -2.501 -1.871 -0.951", "H -0.911 -2.329 -2.202", "H -2.201 1.354 1.222", "H 0.057 -2.740 -0.419", "H -2.743 -0.190 0.879"], "intermediate 2": ["N -0.379 1.486 1.727", "Si 0.296 0.794 0.052", "N 0.534 0.099 -1.737", "F -0.715 1.880 -0.647", "N 1.927 1.322 0.272", "Si 3.031 0.236 1.084", "Si 2.418 2.892 -0.313", "O -2.352 -1.464 0.632", "P -0.996 -1.780 1.226", "O -0.462 -3.180 0.696", "O -0.863 -1.754 2.710", "O 0.048 -0.754 0.561", "O -3.270 0.922 1.592", "O -2.125 -1.132 -2.036", "O -0.481 -3.315 -1.951", "H -0.196 2.489 1.829", "H 0.039 1.025 2.542", "H 1.225 -0.657 -1.765", "H -0.356 -0.297 -2.082", "H 4.333 0.923 1.232", "H 2.511 -0.131 2.425", "H 3.220 -1.013 0.305", "H 3.873 3.051 -0.102", "H 1.692 3.973 0.402", "H 2.107 3.020 -1.760", "H 0.835 0.806 -2.414", "H -2.960 -1.066 -2.520", "H -0.891 -4.122 -2.300", "H -3.638 1.434 0.857", "H -2.357 -1.225 -1.074", "H -1.123 -2.588 -2.144", "H -1.408 1.366 1.801", "H -0.472 -3.280 -0.306", "H -3.044 0.040 1.203"], "saddle 3": ["N -0.076 -1.254 1.240", "Si -0.025 0.619 0.822", "N -0.687 2.356 0.360", "F -0.828 0.842 2.252", "N 1.636 0.971 1.134", "Si 2.133 1.428 2.744", "Si 2.762 0.831 -0.196", "O -0.120 0.152 -0.773", "P -0.785 0.330 -2.215", "O 0.181 -0.546 -3.127", "O -2.159 -0.303 -2.136", "O -0.703 1.754 -2.658", "O -1.913 -2.572 -0.648", "O 0.374 -2.998 -2.120", "O -3.118 0.589 0.273", "H -0.057 -1.455 2.245", "H 0.731 -1.729 0.822", "H -1.715 2.328 0.331", "H -0.425 3.075 1.041", "H 1.811 0.361 3.725", "H 1.449 2.671 3.180", "H 3.595 1.657 2.743", "H 2.814 -0.558 -0.715", "H 2.393 1.734 -1.314", "H 4.107 1.206 0.298", "H 0.285 -1.491 -2.799", "H -0.903 -1.725 0.834", "H -3.365 -0.177 0.810", "H -0.420 -2.985 -1.530", "H -2.673 -3.171 -0.695", "H 1.135 -3.036 -1.519", "H -2.138 -1.791 -1.216", "H -0.376 2.664 -0.570", "H -2.919 0.222 -0.621"], "intermediate 3": ["N -0.165 -1.194 1.000", "Si -0.298 0.719 0.747", "N -0.673 2.603 0.500", "F -0.773 0.872 2.362", "N 1.439 0.999 1.080", "Si 1.953 1.306 2.705", "Si 2.559 0.935 -0.243", "O -0.056 0.539 -0.949", "P -0.804 0.274 -2.317", "O 0.111 -0.790 -3.066", "O -2.154 -0.354 -1.958", "O -0.845 1.507 -3.157", "O -2.033 -2.783 -0.757", "O 0.419 -3.128 -1.876", "O -2.179 0.466 0.429", "H -0.122 -1.438 1.993", "H 0.699 -1.547 0.578", "H -1.634 2.791 0.199", "H -0.526 3.137 1.362", "H 1.669 0.174 3.626", "H 1.324 2.523 3.284", "H 3.422 1.525 2.718", "H 2.589 -0.389 -0.918", "H 2.324 1.980 -1.273", "H 3.925 1.169 0.297", "H 0.251 -1.665 -2.589", "H -0.929 -1.749 0.587", "H -2.707 0.017 1.108", "H -0.449 -3.162 -1.403", "H -2.792 -3.366 -0.905", "H 1.092 -3.102 -1.178", "H -2.203 -1.958 -1.277", "H -0.056 3.011 -0.209", "H -2.379 0.077 -0.499"], "saddle 4": ["N 0.224 -1.178 1.762", "Si 0.672 0.326 0.620", "N 1.316 1.768 -0.508", "F 1.510 1.028 1.923", "N -0.860 1.208 1.001", "Si -0.845 2.426 2.228", "Si -2.321 0.759 0.188", "O -0.086 -0.462 -0.755", "P 0.297 -1.262 -2.044", "O -0.100 -0.555 -3.298", "O 1.803 -1.580 -1.910", "O -0.529 -2.615 -1.974", "O -0.075 -3.822 0.350", "O -0.249 2.145 -2.990", "O 2.199 -0.621 0.242", "H 0.945 -1.321 2.474", "H -0.656 -1.028 2.263", "H 0.705 1.934 -1.328", "H 1.357 2.649 0.012", "H 0.181 3.472 1.970", "H -2.162 3.113 2.253", "H -0.608 1.896 3.598", "H -2.636 -0.688 0.315", "H -2.370 1.116 -1.252", "H -3.448 1.486 0.835", "H 0.131 -2.070 1.253", "H -0.797 -4.379 0.684", "H 2.163 -1.128 -0.836", "H 0.709 -4.394 0.357", "H -0.375 -3.132 -1.131", "H -1.163 2.337 -2.731", "H -0.239 1.168 -3.152", "H 2.259 1.612 -0.878", "H 3.049 -0.211 0.461"], "intermediate 4": ["N 0.620 -1.129 1.682", "Si 0.852 0.452 0.555", "N 1.179 2.037 -0.519", "F 1.591 1.230 1.883", "N -0.801 1.064 1.024", "Si -0.929 2.149 2.363", "Si -2.197 0.529 0.158", "O 0.124 -0.378 -0.843", "P 0.467 -1.322 -2.017", "O 0.375 -0.681 -3.358", "O 1.897 -1.912 -1.696", "O -0.538 -2.534 -1.968", "O -0.812 -3.492 0.463", "O -0.177 2.002 -3.181", "O 2.422 -0.181 0.043", "H 1.516 -1.528 1.975", "H 0.105 -0.902 2.536", "H 0.654 2.035 -1.411", "H 0.912 2.891 -0.023", "H -0.122 3.387 2.182", "H -2.343 2.583 2.511", "H -0.534 1.542 3.664", "H -2.385 -0.944 0.172", "H -2.263 0.985 -1.255", "H -3.401 1.099 0.826", "H 0.101 -1.892 1.223", "H -1.741 -3.571 0.734", "H 2.326 -1.322 -0.973", "H -0.419 -4.363 0.635", "H -0.647 -2.951 -1.058", "H -1.121 2.056 -2.966", "H -0.008 1.036 -3.298", "H 2.168 2.132 -0.761", "H 3.129 -0.108 0.697"], "saddle 5": ["N 0.167 -1.641 1.473", "Si 0.869 -0.327 0.153", "N 2.005 0.232 1.669", "F 2.061 -1.480 -0.222", "N -0.293 -0.976 -1.192", "Si -0.468 0.173 -2.531", "Si -0.068 -2.635 -1.744", "O -0.331 0.805 0.640", "P -1.165 1.384 1.821", "O -2.596 0.879 1.665", "O -1.172 2.954 1.513", "O -0.506 1.089 3.139", "O 1.034 3.425 0.068", "O -2.637 -0.879 -0.099", "O 1.583 0.896 -0.847", "H 0.836 -2.397 1.645", "H -0.711 -2.095 1.209", "H 2.624 0.994 1.379", "H 2.607 -0.510 2.037", "H -1.574 -0.364 -3.374", "H -0.880 1.512 -2.070", "H 0.724 0.244 -3.406", "H 0.064 -3.547 -0.586", "H -1.273 -3.036 -2.514", "H 1.108 -2.786 -2.634", "H -1.638 -0.913 -0.599", "H -0.022 -1.201 2.381", "H -0.360 3.226 0.987", "H 0.920 4.022 -0.686", "H 1.254 2.541 -0.325", "H -2.668 -0.105 0.644", "H -3.334 -0.715 -0.756", "H 1.438 0.591 2.451", "H 2.403 0.640 -1.291"], "intermediate 5": ["N -0.044 -1.659 1.390", "Si 0.826 -0.328 0.240", "N 1.883 0.184 1.766", "F 1.980 -1.516 -0.132", "N -0.297 -0.982 -1.261", "Si -0.516 0.299 -2.530", "Si 0.182 -2.580 -1.959", "O -0.430 0.767 0.614", "P -1.137 1.581 1.760", "O -2.570 1.130 1.875", "O -1.155 3.073 1.169", "O -0.294 1.518 3.010", "O 1.191 3.426 -0.068", "O -2.730 -1.115 0.328", "O 1.577 0.837 -0.787", "H 0.386 -2.587 1.342", "H -1.044 -1.762 1.157", "H 2.648 0.805 1.486", "H 2.314 -0.602 2.263", "H -1.684 -0.166 -3.319", "H -0.823 1.613 -1.951", "H 0.671 0.296 -3.406", "H 0.236 -3.576 -0.873", "H -0.880 -2.949 -2.923", "H 1.464 -2.428 -2.669", "H -1.248 -1.102 -0.851", "H -0.028 -1.390 2.379", "H -0.290 3.303 0.719", "H 1.139 3.973 -0.866", "H 1.369 2.505 -0.392", "H -2.801 -0.299 0.889", "H -3.599 -1.540 0.341", "H 1.293 0.709 2.443", "H 2.413 0.559 -1.185"], "saddle 6": ["N 0.238 -1.964 -0.476", "Si 0.827 -0.239 -1.041", "N 1.597 1.511 -1.047", "F 2.368 -0.818 -0.829", "N 1.192 0.214 1.635", "Si 2.560 -0.727 2.212", "Si -0.393 0.156 2.404", "O -0.653 0.410 -0.534", "P -1.966 0.947 -1.261", "O -1.837 0.660 -2.735", "O -3.133 0.063 -0.615", "O -2.220 2.365 -0.836", "O -0.030 3.550 0.203", "O -2.587 -2.512 -1.172", "O 0.640 -0.461 -2.669", "H 0.292 -2.136 0.532", "H -0.745 -2.143 -0.743", "H 2.552 1.536 -0.677", "H 1.665 1.837 -2.017", "H 2.719 -0.615 3.686", "H 3.793 -0.238 1.560", "H 2.306 -2.151 1.889", "H -0.236 0.047 3.880", "H -1.143 1.388 2.101", "H -1.115 -1.055 1.955", "H -2.766 -2.759 -2.094", "H 0.807 -2.695 -0.914", "H -3.025 -0.906 -0.811", "H -0.081 3.479 1.167", "H 1.468 1.194 1.519", "H -3.021 -3.195 -0.637", "H -0.876 3.148 -0.129", "H 1.043 2.231 -0.537", "H -0.240 -0.123 -2.967"], "the products' complex": ["N -1.055 -0.116 2.516", "Si 0.419 -1.053 1.713", "N 1.907 -2.007 0.993", "F 0.833 -1.570 3.205", "N -0.888 0.048 -2.310", "Si -0.715 1.111 -3.687", "Si -2.301 -0.939 -2.025", "O 1.128 0.358 1.245", "P 0.916 1.745 0.470", "O -0.598 1.664 -0.043", "O 1.868 1.748 -0.690", "O 0.992 2.857 1.471", "O -0.559 -1.971 0.757", "O 1.930 -0.805 -1.654", "O 0.078 2.147 3.930", "H -0.710 0.622 3.163", "H -1.682 -0.725 3.052", "H 2.786 -1.760 1.458", "H 0.002 -0.427 -2.086", "H -0.624 0.377 -4.977", "H 0.516 1.915 -3.512", "H -1.902 1.997 -3.736", "H -2.007 -2.374 -2.252", "H -3.360 -0.490 -2.962", "H -2.800 -0.774 -0.636", "H -1.630 0.369 1.817", "H -0.726 1.106 -0.865", "H 1.809 -3.025 1.062", "H 2.021 -1.763 -0.009", "H -1.520 -1.861 0.811", "H 2.017 0.143 -1.378", "H 2.551 -0.926 -2.387", "H 0.844 1.919 4.478", "H 0.460 2.458 3.069"]}, "run_times": ["search by a learned potential (OrbMol-v2) plus a model of solvation (34 atoms): 841 s on 32 vCPUs (AMD EPYC).", "convergence of saddles, with the descents to their ends, by B3LYP-D4 in C-PCM water, in PySCF, 11 runs (34 atoms): 482 to 1,756 s each on 16 vCPUs (AMD EPYC, Intel Xeon).", "relaxation of the lowest candidates by B3LYP-D4 in C-PCM water, in PySCF, 8 runs (34 atoms): 66 to 1,958 s each on 16 vCPUs (AMD EPYC, Intel Xeon).", "vibrations by B3LYP-D4 in C-PCM water, in PySCF, 13 runs (34 atoms): 1,187 to 1,728 s each on 32 vCPUs (AMD EPYC, Intel Xeon).", "search by a learned potential (OrbMol-v2) plus a model of solvation, 3 runs (15 to 17 atoms): 186 to 428 s each on 16 vCPUs (AMD EPYC, Intel Xeon).", "relaxation of the lowest candidates by B3LYP-D4 in C-PCM water, in PySCF, 2 runs (15 to 17 atoms): 223 to 243 s each on 8 vCPUs (AMD EPYC, Intel Xeon).", "vibrations by B3LYP-D4 in C-PCM water, in PySCF, 3 runs (15 to 17 atoms): 212 to 257 s each on 16 vCPUs (AMD EPYC, Intel Xeon).", "relaxation of the lowest candidates by B3LYP-D4 in C-PCM water, in PySCF, 3 runs (8 to 17 atoms): 53 to 276 s each on 4 vCPUs (AMD EPYC).", "search by a learned potential (OrbMol-v2) plus a model of solvation, 2 runs (8 to 10 atoms): 133 to 161 s each on 4 vCPUs (AMD EPYC).", "vibrations by B3LYP-D4 in C-PCM water, in PySCF, 2 runs (8 to 10 atoms): 79 to 86 s each on 4 vCPUs (AMD EPYC).", "def2-TZVPD single points in PySCF, in four functionals in SMD water, and in ωB97M-V also in C-PCM and a vacuum, 13 runs (34 atoms): 1,034 to 1,207 s each on 8 vCPUs (AMD EPYC, Intel Xeon).", "def2-TZVPD single points in PySCF, in four functionals in SMD water, and in ωB97M-V also in C-PCM and a vacuum, 5 runs (8 to 17 atoms): 84 to 327 s each on 4 vCPUs (AMD EPYC)."]}